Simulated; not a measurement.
{"formula": "AgAu7Ga2Sn2", "space_group": "I4/mmm", "property": "Mössbauer parameters", "of": {"nucleus": "197Au"}, "method": {"name": "r²SCAN", "program": "dft", "known_error": "Those of linear gold(I) were 11 to 38% too small, and those of square-planar gold(III) up to 1.9 mm/s off, most of all where the measured one is near zero."}, "notes": ["Spin–orbit coupling is left out, which can move the gradients at and beside Au and Sn. In our tests it moved some heavy elements' by next to nothing, and Bi's in Bi₂Se₃ by over half.", "The line was fitted to shifts from −1.47 to +2.45 mm/s, so one outside that range may be further off."], "caution": "Some of these results are doubtful; see the notes after them.", "values": {"sites": {"Au1": {"isomer_shift_mm_per_s": null, "quadrupole_splitting_mm_per_s": -0.1, "Vzz_1e21_V_per_m2": -0.89, "asymmetry": 0.29, "Vzz_axis": "along c"}, "Au2": {"isomer_shift_mm_per_s": null, "quadrupole_splitting_mm_per_s": -2.35, "Vzz_1e21_V_per_m2": -22.1, "asymmetry": 0.0, "Vzz_axis": "along c (towards a neighbouring Ga)"}, "Au3": {"isomer_shift_mm_per_s": null, "quadrupole_splitting_mm_per_s": 0.78, "Vzz_1e21_V_per_m2": 7.32, "asymmetry": 0.04, "Vzz_axis": "along c"}}}, "structure": {"cell": {"a": 3.961, "c": 32.456}, "sites": [["Ag", "2a", 0, 0, 0], ["Au", "2b", 0, 0, 0.5], ["Au", "4e", 0, 0, 0.301], ["Au", "8g", 0, 0.5, 0.0694], ["Ga", "4e", 0, 0, 0.3775], ["Sn", "4e", 0, 0, 0.2138]], "relaxed_in": "r²SCAN", "starting_structure": "a calculated one from the Alexandria database"}, "ground_state": {"method": "r²SCAN", "program": "dft", "energy_above_hull_meV_per_atom": 67, "magnetic_order": "none"}, "notes_on_the_results": {"notes": ["The parameters are for atoms at rest. Velocities are for the γ ray of 77.3 keV. The splitting has the sign of eQVzz, for the ground level's tabulated quadrupole moment Q of +547 mb (Stone, IAEA, INDC(NDS)-0833, 2021). A site's number counts its element's sites in the structure's order.", "At Au1 the isomer shift comes out as +0.41 mm/s.", "At Au1, a coarser mesh of k-points changes the quadrupole splitting by 0.02 mm/s.", "At Au2 the isomer shift comes out as +4.72 mm/s.", "At Au3 the isomer shift comes out as +1.72 mm/s.", "At Au3, a coarser mesh of k-points changes the quadrupole splitting by 0.06 mm/s.", "By Löwdin's projections in the DFT code, Au1's d orbitals hold 9.80 electrons, and dxy + dx²−y² − (dxz + dyz)/2 − dz² is +0.01, with z along the axis of Vzz; Au2's d orbitals hold 9.58 electrons, and dxy + dx²−y² − (dxz + dyz)/2 − dz² is +0.03, with z along the axis of Vzz; Au3's d orbitals hold 9.68 electrons, and dxy + dx²−y² − (dxz + dyz)/2 − dz² is −0.01, with z along the axis of Vzz. These counts move charge from anions to cations, so they compare only between sites with like neighbours, and to about 0.03 electron. A positive imbalance makes Vzz more positive, but uneven p orbitals, which aren't counted, often outweigh it.", "The isomer shift is against a source in Pt, from the density at the nucleus by a straight line that is fitted to the measured shifts of 12 sites. It misses those by nearly a fifth of their range, so the shift isn't given as a value.", "The remaining notes are on the crystal's structure and ground state.", "The crystal's relaxation began in space group C2/m with 12 atoms in the primitive cell, and ended within 0.03 Å of the higher symmetry of space group I4/mmm."]}, "run_times": {"this_property": ["r²SCAN single point with electric field gradients (12 atoms, 756 k-points): 46 s on 16 vCPUs (Intel Xeon).", "r²SCAN single point with electric field gradients on a coarser k-mesh as a check (12 atoms, 405 k-points): 2.1 min on 4 vCPUs (Intel Xeon).", "r²SCAN single point (12 atoms, 405 k-points): 28 s on 16 vCPUs (Intel Xeon).", "Together these used 28 vCPU-minutes."]}}